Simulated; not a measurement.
{"material": "Ccce AuSn₄(010) on P-3m1 TiSe₂(0001)", "family": "joints between two conductors", "design": {"substrate": "TiSe2", "film": "AuSn4", "fit": 1}, "method": "One abrupt interface between two stoichiometric slabs in vacuum, at 0 K, with the film strained to the substrate. Indices are on the axes of each space group's standard setting. Each crystal was relaxed beforehand in r²SCAN+rVV10 in VASP. The learned potential PET-MAD ranked its faces and endings, and with D3 chose the arrangement, and but for magnetic metals and some other magnets set the film's thinning and inner displacements and each slab's far face, which DFT holds as they are. r²SCAN+rVV10 in our DFT code (PAW, 480 eV, dipole correction) relaxed up to 6 Å on each side of the interface, and the same atoms of each slab alone, for up to three pairs of endings. The values are those of the pair with the highest work of separation less the cost of its two cuts, which is the potential's less what the bare slabs gain in DFT.", "check_against_measurements": {"summary": "The works were compared with published values for 30 pairs. The 6 pairs of solid elements, whose values rest on estimated surface energies, were 0.27 J/m² off (root mean square), but the 24 of a metal on a carbide, nitride or boride, mostly measured as liquid drops and then raised by 28% (the median by which the solid metals' calculated surface energies exceed their liquids' measured surface tensions), were 1.3 J/m² too high on average, and their differences hardly beat predicting none (1.15 against 1.26 J/m²). The work functions of 41 faces, nearly all of elements, were 0.31 eV off, and 0.11 eV too low on average. Works between other compounds, and the distance, are unchecked. About a fifth of the library was added after this comparison: most of its magnets, ordered alloys and semimetals, every crystal of over 24 atoms, and those with Pr, Nd or a noble gas.", "properties": {"work of separation": {"bar": "missed, with an error in a change of 1.18 J/m², against a bar of 0.45 and 1.44 for predicting no change", "least_change_taken_as_resolved": "1.45 J/m²"}, "contact potential": {"bar": "missed, with an error in a change of 0.41 eV, against a bar of 0.30 and 0.82 for predicting no change", "least_change_taken_as_resolved": "0.45 eV"}}}, "warnings": ["Nothing tests how far the two crystals would react in time, or whether this interface could be grown. Other faces, endings or oxygen contents can give very different values."], "caution": "Some of these results are doubtful; see the notes after them.", "substrate": {"formula": "TiSe2", "space_group": "P-3m1", "lattice_lengths_A": [3.546, 3.546, 6.074], "face": "(0001)", "cells_in_the_ending": 1, "outer_planes_before_relaxing": "Se, Ti at 1.5 Å", "on_the_relaxed_bare_face": "each element's outermost atom lies at a depth of 0.0 Å for Se and 1.5 Å for Ti", "bare_work_function_eV": 5.51}, "film": {"formula": "AuSn4", "space_group": "Ccce", "lattice_lengths_A": [6.533, 11.803, 6.516], "face": "(010)", "cells_in_the_ending": 1, "outer_planes_before_relaxing": "Au, Sn₄ at 1.5 Å (the cut goes through a plane of Au₂, and leaves it partly filled, with Au)", "on_the_relaxed_bare_face": "each element's outermost atom lies at a depth of 0.0 Å for Au and 0.6 Å for Sn", "note": "The lattice lengths are the unstrained crystal's, and the bare levels the strained film's.", "bare_work_function_eV": 4.24}, "fit": "4 cells of AuSn₄(010) on 15 of TiSe₂(0001), with [100] along [7-5-20], in 163.4 Å² and 170 atoms; the film is strained by −0.1% and −3.9% in the plane and +2.5% along its normal", "values": {"work_of_separation_J_per_m2": 0.54, "shortest_distance_across_A": 2.64, "contact_potential_eV": -1.27}, "standard_errors": {}, "definitions": {"work_of_separation_J_per_m2": "The energy to part the interface into two relaxed slabs, with the film still strained.", "shortest_distance_across_A": "The shortest distance between an atom of the substrate and one of the film.", "contact_potential_eV": "The film's work function less the substrate's, on the bare faces that join."}, "search": ["the learned potential PET-MAD, with D3's dispersion, relaxed 32 placings, and has a work of separation of 0.62 J/m² for this one", "TiSe₂ ends, before relaxing and in one cell of its face, in Se, Ti at 1.5 Å", "AuSn₄ ends, before relaxing and in one cell of its face, in Au, Sn₄ at 1.5 Å (the cut goes through a plane of Au₂, and leaves it partly filled, with Au)"], "other_endings": [], "bonding": "shortest distance across 2.64 Å (Au–Se, the film's atom first); contacts within 1.17 times their covalent radii and 0.7 Å of both atoms' shortest: Au–Se 1.8 per nm² at 2.64–2.78 Å, Sn–Se 1.2 per nm² at 2.82–2.83 Å", "structure": {"cell_A": [[-3.546, 12.284, 0.0], [-12.412, -3.071, 0.0], [0.0, 0.0, 35.84]], "symbols": "Se Ti Se Se Ti Se Se Ti Se Se Ti Se Se Ti Se Se Ti Se Se Ti Se Se Ti Se Se Ti Se Se Ti Se Se Ti Se Se Ti Se Se Ti Se Se Ti Se Se Ti Se Se Ti Se Se Ti Se Se Ti Se Se Ti Se Se Ti Se Se Ti Se Se Ti Se Se Ti Se Se Ti Se Se Ti Se Se Ti Se Se Ti Se Se Ti Se Se Ti Se Se Ti Se Au Sn Sn Sn Sn Sn Sn Sn Sn Au Au Sn Sn Sn Sn Sn Sn Sn Sn Au Au Sn Sn Sn Sn Sn Sn Sn Sn Au Au Sn Sn Sn Sn Sn Sn Sn Sn Au Au Sn Sn Sn Sn Sn Sn Sn Sn Au Au Sn Sn Sn Sn Sn Sn Sn Sn Au Au Sn Sn Sn Sn Sn Sn Sn Sn Au Au Sn Sn Sn Sn Sn Sn Sn Sn Au", "substrate_atoms": 90, "positions_from_the_learned_potential_A": [[-8.87, 1.02, 6.98], [-10.65, -0.01, 8.5], [-10.64, 2.05, 10.02], [-8.89, 1.03, 12.94], [-10.62, -0.01, 14.48], [-10.63, 2.04, 16.05], [-10.64, 4.09, 6.98], [-12.42, 3.06, 8.5], [-12.41, 5.12, 10.02], [-10.65, 4.1, 13.01], [-12.35, 3.04, 14.5], [-12.41, 5.16, 16.02], [-12.41, 7.17, 6.98], [-14.19, 6.13, 8.5], [-14.19, 8.19, 10.02], [-12.4, 7.16, 12.95], [-14.2, 6.15, 14.44], [-14.18, 8.19, 15.96], [-5.32, 1.02, 6.98], [-7.1, -0.01, 8.5], [-7.1, 2.05, 10.02], [-5.32, 1.01, 12.94], [-7.13, 0.01, 14.41], [-7.1, 2.04, 16.01], [-7.09, 4.09, 6.98], [-8.87, 3.06, 8.5], [-8.87, 5.12, 10.02], [-7.1, 4.08, 12.95], [-8.84, 3.05, 14.48], [-8.83, 5.12, 15.98], [-8.87, 7.17, 6.98], [-10.65, 6.13, 8.5], [-10.64, 8.19, 10.02], [-8.87, 7.16, 12.94], [-10.63, 6.2, 14.48], [-10.64, 8.21, 16.03], [-10.64, 10.24, 6.98], [-12.42, 9.2, 8.5], [-8.87, -1.02, 10.02], [-10.63, 10.23, 12.94], [-12.41, 9.23, 14.45], [-8.86, -1.02, 16.01], [-1.78, 1.02, 6.98], [-3.55, -0.01, 8.5], [-3.55, 2.05, 10.02], [-1.77, 1.02, 12.94], [-3.53, 0.0, 14.46], [-3.57, 2.03, 16.03], [-3.55, 4.09, 6.98], [-5.33, 3.06, 8.5], [-5.32, 5.12, 10.02], [-3.54, 4.08, 12.96], [-5.34, 3.05, 14.45], [-5.32, 5.11, 15.96], [-5.32, 7.17, 6.98], [-7.1, 6.13, 8.5], [-7.1, 8.19, 10.02], [-5.31, 7.18, 12.93], [-7.06, 6.15, 14.42], [-7.09, 8.19, 16.0], [-7.09, 10.24, 6.98], [-8.87, 9.2, 8.5], [-5.32, -1.02, 10.02], [-7.1, 10.24, 12.95], [-8.86, 9.19, 14.46], [-5.35, -1.01, 15.94], [-10.64, -2.05, 6.98], [-3.55, 12.27, 8.5], [-12.41, -1.02, 10.02], [-10.64, -2.04, 12.95], [-3.54, 12.25, 14.42], [-12.4, -1.07, 15.98], [-12.41, 1.02, 6.98], [-1.78, 3.06, 8.5], [-1.78, 5.12, 10.02], [-12.43, 1.02, 13.01], [-1.82, 3.02, 14.48], [-1.81, 5.09, 16.02], [-14.19, 4.09, 6.98], [-3.55, 6.13, 8.5], [-3.55, 8.19, 10.02], [-14.16, 4.07, 13.0], [-3.57, 6.14, 14.44], [-3.55, 8.19, 16.0], [-3.55, 10.24, 6.98], [-5.33, 9.2, 8.5], [-5.32, 11.26, 10.02], [-3.55, 10.21, 12.93], [-5.35, 9.23, 14.47], [-5.32, 11.25, 16.0], [-9.91, 1.59, 28.86], [-6.66, 7.04, 28.24], [-8.73, 3.81, 28.23], [-5.97, 4.33, 28.33], [-9.42, 6.53, 28.32], [-6.22, 7.98, 25.43], [-9.15, 2.89, 25.42], [-6.35, 4.66, 25.45], [-9.02, 6.21, 25.44], [-10.79, 4.66, 23.86], [-6.8, 2.36, 23.83], [-5.02, 3.96, 22.08], [-10.41, 6.96, 22.23], [-6.91, 6.75, 22.29], [-8.39, 4.17, 22.34], [-5.51, 4.22, 19.12], [-9.96, 6.71, 19.4], [-6.49, 7.5, 19.45], [-8.86, 3.29, 19.61], [-7.82, 5.44, 18.45], [-11.68, 7.73, 28.86], [-4.88, 0.9, 28.24], [-10.5, 9.95, 28.23], [-7.74, 10.47, 28.33], [-7.65, 0.39, 28.32], [-4.44, 1.84, 25.43], [-10.92, 9.03, 25.42], [-8.12, 10.8, 25.45], [-7.24, 0.07, 25.44], [-9.01, -1.48, 23.86], [-8.57, 8.5, 23.83], [-6.81, 10.05, 22.26], [-8.51, 0.79, 22.12], [-5.16, 0.61, 22.26], [-10.24, 10.28, 22.25], [-7.22, 10.28, 19.41], [-8.09, 0.55, 19.12], [-4.72, 1.46, 19.44], [-10.74, 9.46, 19.43], [-5.83, -0.75, 18.51], [-3.7, 3.12, 28.86], [-12.86, 5.51, 28.24], [-2.52, 5.34, 28.23], [-12.17, 2.79, 28.33], [-3.21, 8.06, 28.32], [-12.42, 6.44, 25.43], [-2.94, 4.42, 25.42], [-12.56, 3.12, 25.45], [-2.81, 7.74, 25.44], [-4.58, 6.2, 23.86], [-13.0, 0.83, 23.83], [-11.14, 2.31, 22.24], [-4.15, 8.51, 22.13], [-13.13, 5.24, 22.18], [-2.27, 5.65, 22.18], [-11.62, 2.58, 19.34], [-3.75, 8.28, 19.02], [-12.64, 6.01, 18.67], [-2.7, 4.84, 18.66], [-13.91, 3.91, 19.72], [-5.48, 9.27, 28.86], [-11.09, -0.63, 28.24], [-4.3, 11.49, 28.23], [-13.94, 8.93, 28.33], [-1.44, 1.92, 28.32], [-10.65, 0.3, 25.43], [-4.72, 10.57, 25.42], [-14.33, 9.27, 25.45], [-1.04, 1.6, 25.44], [-2.81, 0.06, 23.86], [-14.77, 6.97, 23.83], [-13.05, 8.48, 22.08], [-2.39, 2.42, 22.22], [-11.36, -1.0, 22.35], [-4.0, 11.8, 22.28], [-13.53, 8.75, 19.13], [-1.94, 2.17, 19.38], [-10.84, -0.16, 19.61], [-4.46, 11.04, 19.44], [-12.18, -2.13, 18.46]], "relaxed_positions_A": [[-8.87, 1.02, 6.98], [-10.65, -0.01, 8.5], [-10.64, 2.05, 10.02], [-8.9, 1.04, 12.99], [-10.64, -0.01, 14.52], [-10.63, 2.04, 16.09], [-10.64, 4.09, 6.98], [-12.42, 3.06, 8.5], [-12.41, 5.12, 10.02], [-10.66, 4.1, 13.05], [-12.37, 3.04, 14.55], [-12.42, 5.16, 16.06], [-12.41, 7.17, 6.98], [-14.19, 6.13, 8.5], [-14.19, 8.19, 10.02], [-12.41, 7.16, 13.0], [-14.21, 6.16, 14.48], [-14.2, 8.19, 16.0], [-5.32, 1.02, 6.98], [-7.1, -0.01, 8.5], [-7.1, 2.05, 10.02], [-5.33, 1.02, 12.98], [-7.14, 0.02, 14.46], [-7.1, 2.04, 16.04], [-7.09, 4.09, 6.98], [-8.87, 3.06, 8.5], [-8.87, 5.12, 10.02], [-7.11, 4.09, 12.98], [-8.86, 3.07, 14.52], [-8.84, 5.13, 16.03], [-8.87, 7.17, 6.98], [-10.65, 6.13, 8.5], [-10.64, 8.19, 10.02], [-8.88, 7.17, 12.98], [-10.62, 6.2, 14.51], [-10.64, 8.22, 16.06], [-10.64, 10.24, 6.98], [-12.42, 9.2, 8.5], [-8.87, -1.02, 10.02], [-10.65, 10.24, 12.98], [-12.42, 9.23, 14.48], [-8.87, -1.02, 16.04], [-1.78, 1.02, 6.98], [-3.55, -0.01, 8.5], [-3.55, 2.05, 10.02], [-1.78, 1.03, 12.98], [-3.55, 0.01, 14.49], [-3.58, 2.03, 16.06], [-3.55, 4.09, 6.98], [-5.33, 3.06, 8.5], [-5.32, 5.12, 10.02], [-3.55, 4.09, 13.0], [-5.34, 3.06, 14.48], [-5.33, 5.12, 16.0], [-5.32, 7.17, 6.98], [-7.1, 6.13, 8.5], [-7.1, 8.19, 10.02], [-5.32, 7.17, 12.98], [-7.08, 6.15, 14.47], [-7.1, 8.19, 16.03], [-7.09, 10.24, 6.98], [-8.87, 9.2, 8.5], [-5.32, -1.02, 10.02], [-7.11, 10.24, 12.98], [-8.87, 9.2, 14.49], [-5.35, -1.01, 15.98], [-10.64, -2.05, 6.98], [-3.55, 12.27, 8.5], [-12.41, -1.02, 10.02], [-10.65, -2.04, 12.99], [-3.55, 12.26, 14.47], [-12.41, -1.06, 16.03], [-12.41, 1.02, 6.98], [-1.78, 3.06, 8.5], [-1.78, 5.12, 10.02], [-12.43, 1.03, 13.05], [-1.82, 3.02, 14.51], [-1.82, 5.09, 16.07], [-14.19, 4.09, 6.98], [-3.55, 6.13, 8.5], [-3.55, 8.19, 10.02], [-14.16, 4.08, 13.04], [-3.58, 6.15, 14.48], [-3.56, 8.19, 16.02], [-3.55, 10.24, 6.98], [-5.33, 9.2, 8.5], [-5.32, 11.26, 10.02], [-3.56, 10.23, 12.98], [-5.36, 9.23, 14.5], [-5.33, 11.26, 16.03], [-9.9, 1.59, 28.85], [-6.65, 7.05, 28.23], [-8.72, 3.81, 28.22], [-5.96, 4.33, 28.33], [-9.42, 6.53, 28.31], [-6.21, 7.98, 25.42], [-9.14, 2.89, 25.42], [-6.35, 4.66, 25.44], [-9.01, 6.21, 25.43], [-10.78, 4.67, 23.85], [-6.79, 2.36, 23.82], [-4.98, 3.96, 22.15], [-10.41, 6.94, 22.26], [-6.91, 6.75, 22.3], [-8.39, 4.16, 22.35], [-5.48, 4.21, 19.24], [-9.9, 6.71, 19.44], [-6.48, 7.56, 19.45], [-8.87, 3.26, 19.6], [-7.76, 5.42, 18.57], [-11.68, 7.73, 28.85], [-4.88, 0.91, 28.23], [-10.5, 9.95, 28.22], [-7.73, 10.47, 28.33], [-7.64, 0.39, 28.31], [-4.44, 1.84, 25.42], [-10.92, 9.03, 25.42], [-8.12, 10.8, 25.44], [-7.24, 0.07, 25.43], [-9.01, -1.48, 23.85], [-8.57, 8.51, 23.82], [-6.79, 10.04, 22.3], [-8.54, 0.81, 22.25], [-5.17, 0.61, 22.27], [-10.23, 10.28, 22.26], [-7.26, 10.3, 19.47], [-8.06, 0.53, 19.34], [-4.69, 1.46, 19.45], [-10.72, 9.44, 19.44], [-5.86, -0.73, 18.55], [-3.7, 3.13, 28.85], [-12.86, 5.51, 28.23], [-2.52, 5.35, 28.22], [-12.17, 2.79, 28.33], [-3.21, 8.07, 28.31], [-12.42, 6.45, 25.42], [-2.94, 4.43, 25.42], [-12.55, 3.13, 25.44], [-2.81, 7.75, 25.43], [-4.58, 6.2, 23.85], [-13.0, 0.83, 23.82], [-11.16, 2.33, 22.22], [-4.16, 8.51, 22.14], [-13.12, 5.23, 22.21], [-2.25, 5.64, 22.21], [-11.62, 2.59, 19.29], [-3.72, 8.27, 19.08], [-12.6, 6.02, 18.75], [-2.67, 4.8, 18.75], [-13.9, 3.9, 19.74], [-5.47, 9.27, 28.85], [-11.09, -0.63, 28.23], [-4.29, 11.49, 28.22], [-13.94, 8.94, 28.33], [-1.44, 1.92, 28.31], [-10.65, 0.3, 25.42], [-4.71, 10.57, 25.42], [-14.32, 9.27, 25.44], [-1.04, 1.61, 25.43], [-2.8, 0.06, 23.85], [-14.77, 6.97, 23.82], [-13.03, 8.44, 22.15], [-2.38, 2.43, 22.26], [-11.36, -0.99, 22.35], [-4.01, 11.79, 22.29], [-13.51, 8.74, 19.24], [-1.91, 2.12, 19.43], [-10.82, -0.13, 19.6], [-4.49, 11.01, 19.45], [-12.14, -2.17, 18.57]], "largest_force_eV_per_A": 0.027}, "notes_on_the_results": {"warnings": ["TiSe₂ has few states at its Fermi level, which its faces, strain or doping can therefore move, and it's calculated without spin–orbit coupling.", "The joined cell has rearranged, moving an atom of Au in AuSn₄ by 2.0 Å, and another search could end elsewhere."]}, "run_times": ["structure search with the learned potential PET-MAD and D3 (170 atoms): 226 s on 16 vCPUs (Intel Xeon).", "r²SCAN+rVV10 relaxation of a slab in our DFT code, 3 runs (80 to 170 atoms): 162 to 680 s each on 16 vCPUs (AMD EPYC).", "r²SCAN+rVV10 single point of a slab in our DFT code (170 atoms): 351 s on 60 vCPUs (Intel Xeon).", "r²SCAN+rVV10 single point of a slab in our DFT code, 2 runs (80 to 90 atoms): 110 to 189 s each on 16 vCPUs (AMD EPYC, Intel Xeon)."]}